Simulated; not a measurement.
{"formula": "AuGa2", "space_group": "Fm-3m", "property": "the elastic constants, and the bulk, shear and Young's moduli", "method": {"name": "small strains, starting from the crystal as relaxed in optB88-vdW", "program": "VASP 6.6.1", "run_in": "optB88-vdW", "as_run": ["VASP strained the relaxed crystal, in optB88-vdW."], "in_general": "The cell is strained slightly along each independent direction, its atoms are relaxed, and the elastic constants are read from the stresses, in the ground state's own method and magnetic order. The moduli are Hill's means for a dense polycrystal at 0 K. They say how a perfect crystal gives at first, and nothing of when it yields or breaks. Our DFT code, VASP or ABINIT gives the forces and stresses, and our own scripts fit the constants to them. Outside our DFT code they also relax the atoms, and they correct VASP's stress for its cutoff."}, "notes": ["VASP strained the relaxed crystal, in optB88-vdW."], "values": {"bulk_modulus_in_GPa": 63, "shear_modulus_in_GPa": 15, "Young's_modulus_in_GPa": 43}, "structure": {"cell": {"a": 6.237}, "sites": [["Au", "4a", 0, 0, 0], ["Ga", "8c", 0.25, 0.25, 0.25]], "relaxed_in": "optB88-vdW", "starting_structure": "a measured one from the Crystallography Open Database"}, "notes_on_the_results": {"notes": ["Elastic constants in GPa (atoms relaxed under strains of about 2%): C₁₁ = 77.6, C₁₂ = 56.4, C₄₄ = 19.9.", "A polycrystal, by Hill's mean: bulk modulus 63.4 GPa, shear modulus 15.5 GPa, Young's modulus 42.9 GPa, Poisson's ratio 0.39."]}, "run_times": {"this_calculation": ["The learned potential PET-OMat, finite-difference Hessian to precondition DFT's relaxation, 2 runs (3 atoms): 9 to 11 s each on 4 vCPUs (AMD EPYC).", "VASP, optB88-vdW relaxation in a fixed cell for the elastic constants, 2 runs (3 atoms, 17×17×17 k-mesh): 3.9 min (2 steps) and 5.0 min (3 steps) on 16 vCPUs (AMD EPYC).", "Together these used 2.4 vCPU-hours."]}}